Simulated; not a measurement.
{"formula": "Ti5S2", "space_group": "C2/c", "property": "electric field gradients and quadrupole couplings", "method": {"name": "r²SCAN", "program": "dft", "known_error": "In our tests on 74 crystals, 83 quadrupole couplings of various elements lay typically 10% from the measured ones, and within 25% four times in five, though small ones can be far off."}, "notes": ["The gradients are for atoms at rest. Vzz is the tensor's principal value of largest size. A coupling is the size of eQVzz/h, for the isotope's tabulated quadrupole moment Q (Stone, IAEA, INDC(NDS)-0833, 2021). A site's number counts its element's sites in the structure's order."], "caution": "Some of these results are doubtful; see the notes after them.", "structure": {"cell": {"a": 12.721, "b": 5.626, "c": 6.013, "beta": 96.78}, "sites": [["Ti", "4e", 0, 0.0957, 0.25], ["Ti", "8f", 0.0938, 0.4077, 0.9316], ["Ti", "8f", 0.2173, 0.1177, 0.2873], ["S", "8f", 0.105, 0.2028, 0.5881]], "relaxed_in": "r²SCAN", "starting_structure": "a calculated one from the Alexandria database"}, "values": {"sites": {"Ti1": {"Vzz_1e21_V_per_m2": -2.1, "asymmetry": 0.38, "Vzz_axis": "along a", "isotope": "49Ti", "quadrupole_coupling_size_MHz": 12.6, "highest_NQR_line_MHz": 2.65}, "Ti2": {"Vzz_1e21_V_per_m2": -3.13, "asymmetry": 0.72, "Vzz_axis": "along c", "isotope": "49Ti", "quadrupole_coupling_size_MHz": 18.7, "highest_NQR_line_MHz": 3.79}, "Ti3": {"Vzz_1e21_V_per_m2": -3.62, "asymmetry": 0.38, "Vzz_axis": "at 55° to its shortest bond (to S)", "isotope": "49Ti", "quadrupole_coupling_size_MHz": 21.6, "highest_NQR_line_MHz": 4.57}, "S": {"Vzz_1e21_V_per_m2": 2.62, "asymmetry": 0.49, "isotope": "33S", "quadrupole_coupling_size_MHz": 4.4, "highest_NQR_line_MHz": 2.29}}}, "ground_state": {"method": "r²SCAN", "program": "dft", "energy_above_hull_meV_per_atom": 77, "magnetic_order": "none"}, "notes_on_the_results": {"notes": ["At S, a coarser mesh of k-points may change the gradient by up to a quarter, or by 0.04 × 10²¹ V/m² where it is small."]}, "run_times": {"this_property": ["r²SCAN single point with electric field gradients, 2 runs (14 atoms): 14 s (480 k-points) and 26 s (972 k-points) on 16 vCPUs (AMD EPYC)."]}}